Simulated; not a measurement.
{"formula": "MnCoB2", "space_group": "Amm2", "property": "plasma frequency and Fermi velocity", "method": {"name": "r²SCAN", "program": "The DFT code and BoltzTraP2 26.3.1", "known_error": "In our tests on 28 metals, its plasma frequencies missed the measured ones by 13% in the median and were mostly too high, most of all in the magnets Fe and FeSn, at 1.7 and 2.6 times the measured."}, "notes": ["BoltzTraP2 interpolated the bands from 864 irreducible k-points. The sums over the Fermi surface are at 300 K, without spin–orbit coupling. The plasma frequency is Drude's, unscreened. All electrons are taken to have one mean free path λ, which isn't calculated. Correlations that make electrons heavier are left out.", "These are the figures of the magnetic order that is given, and can change much with that order.", "The remaining notes are on the crystal's structure and ground state.", "r²SCAN puts the magnetic metals Cr, Fe and Co too low in energy beside many of their compounds, so one that has been made can seem unstable, most of all where that element is among its competing phases.", "r²SCAN can give a metal moments that are too large, or that the real one lacks, and can choose the wrong order."], "values": {"plasma_frequency_eV": 4.77, "rms_fermi_velocity_1e5_m_per_s": 4.27, "resistivity_times_mean_free_path_1e-16_ohm_m2": 10.2, "lowest_plasma_frequency_eV": 4.13, "highest_plasma_frequency_eV": 5.46, "resistivity_times_mean_free_path_along_best_axis_1e-16_ohm_m2": 7.18, "resistivity_times_mean_free_path_along_worst_axis_1e-16_ohm_m2": 13.7, "spin_polarisation_of_current_percent": 40}, "structure": {"cell": {"a": 2.89, "b": 3.05, "c": 7.488}, "sites": [["Mn", "2a", 0, 0, 0], ["Co", "2b", 0.5, 0, 0.2896], ["B", "2a", 0, 0, 0.7131], ["B", "2b", 0.5, 0, 0.5789]], "relaxed_in": "r²SCAN", "starting_structure": "a calculated one from the Alexandria database"}, "ground_state": {"method": "r²SCAN", "program": "dft", "energy_above_hull_meV_per_atom": 64, "magnetic_order": "ferromagnetic"}, "notes_on_the_results": {"notes": ["The plasma frequency is 5.46 eV along a, 4.62 along c and 4.13 along b, with a root mean square of 4.77.", "The resistivity times λ is 7.18 × 10⁻¹⁶ Ω m² along a, 12.1 along c and 13.7 along b, with a harmonic mean of 10.2.", "The mean plasma frequency is 3.99 eV for the majority spin and 2.61 eV for the minority spin, which add in squares. In these sums the two spins have 0.14 and 0.25 states per eV and atom, with root-mean-square velocities of 5.90 and 2.94 × 10⁵ m/s. With one relaxation time, the current's spin polarisation is 40%, in favour of the majority spin.", "The remaining notes are on the crystal's structure and ground state.", "Another structure of this formula, one from OQMD in space group Pmn2_1, lies 21 meV per atom below the crystal."]}, "run_times": {"this_property": ["r²SCAN single point with band energies, 3 runs (4 atoms, 6,318 k-points, spin-polarised): from 20 s (bands at 320 k-points) to 23 s (bands at 347 k-points) on 16 vCPUs (AMD EPYC), summing to 65 s.", "BoltzTraP2, band interpolation and Boltzmann transport, 2 runs (4 atoms, 7 bands): 10 s (347 irreducible k-points) and 12 s (864 irreducible k-points) on 4 vCPUs (AMD EPYC).", "Together these used 19 vCPU-minutes."]}}